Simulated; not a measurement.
{"formula": "CsLi3Sr4Cl12", "space_group": "Im-3", "property": "band gap", "method": {"name": "HSE06, without phonons or spin–orbit coupling, but for the values that name the coupling", "program": "dft"}, "structure": {"cell": {"a": 10.422}, "sites": [["Cs", "2a", 0, 0, 0], ["Li", "6b", 0, 0.5, 0.5], ["Sr", "8c", 0.25, 0.25, 0.25], ["Cl", "24g", 0, 0.1635, 0.3235]], "relaxed_in": "r²SCAN+rVV10", "starting_structure": "a calculated one from the Alexandria database"}, "values": {"band_gap_eV": 6.6, "gap_type": "indirect", "valence_top_at": "H", "conduction_bottom_at": "Γ", "least_direct_gap_eV": 6.72, "least_direct_gap_at": "Γ", "band_gap_with_spin_orbit_eV": 6.59}, "ground_state": {"method": "r²SCAN+rVV10", "program": "dft", "energy_above_hull_meV_per_atom": 93, "band_gap_eV": 5.84, "magnetic_order": "none"}, "notes_on_the_results": {"notes": ["The gap with spin–orbit coupling is HSE06's, less the 0.01 eV that the coupling takes from the gap in r²SCAN on this structure."], "on_the_method": {"known_error": "In our tests on 19 halides to which it gave over 6 eV, HSE06 was 2 eV narrower than the measured gap on average."}}, "run_times": {"this_property": ["HSE06 single point with band energies (20 atoms, 2×2×2 k-mesh, bands at 1 k-point): 15 s on 16 vCPUs (Intel Xeon).", "r²SCAN single point, 2 runs (20 atoms): 11 s (3×3×3 k-mesh) and 14 s (4×4×4 k-mesh) on 4 vCPUs (Intel Xeon).", "r²SCAN single point with band energies (20 atoms, 3×3×3 k-mesh, bands at 25 k-points): 8 s on 16 vCPUs (Intel Xeon).", "r²SCAN single point with band energies (20 atoms, 3×3×3 k-mesh, bands at 14 k-points): 30 s on 4 vCPUs (Intel Xeon).", "r²SCAN+SOC single point with band energies (20 atoms, 3×3×3 k-mesh, with a search for the band edges over many further k-points): 12 s on 16 vCPUs (Intel Xeon).", "Together these used 13 vCPU-minutes.", "Of these, the runs added for a study of the band edges with spin–orbit coupling (methods run: r²SCAN, r²SCAN+SOC) used 9.0 vCPU-minutes.", "A calculation may also rest on runs that weren't added for it."]}}